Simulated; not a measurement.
{"formula": "SiSe2", "space_group": "Ibam", "property": "an insulator's quasiparticle gap, with spin–orbit coupling", "method": {"name": "G₀W₀ with spin–orbit coupling, starting from the crystal as relaxed in r²SCAN+rVV10", "program": "dft", "run_in": "G₀W₀ with spin–orbit coupling", "as_run": ["G₀W₀ from r²SCAN, by the DFT code, on the structure that r²SCAN+rVV10 relaxed in the DFT code, with the screening's full dependence on frequency and without phonons. Each band edge is then moved as spin–orbit coupling moves it in r²SCAN."], "by_quantity": ["band gap, least direct gap: G₀W₀ from r²SCAN, plus r²SCAN's shift by spin–orbit coupling"], "in_general": "One step of many-body perturbation theory corrects the band edges, usually r²SCAN's. With elements beyond Ni, each then moves as spin–orbit coupling moves it in r²SCAN. Excitons and phonons are left out. On 23 heavy-atom crystals it missed measured gaps by 0.2 eV on average and 0.9 at worst, mostly too wide. Beyond those, CsF's was 0.8 too narrow. Copper's filled d levels make gaps about 1 eV too narrow, probably partly because our basis is incomplete. The DFT code calculates the quasiparticle levels, and r²SCAN's with and without the coupling. Our own scripts extrapolate the first in plane waves and k-points, interpolate them onto the crystal's denser bands, and add the coupling's effect.", "caveats": ["Those differ slightly, which adds to the error of any difference between the runs, and can by itself fail a check.", "No parameter was fitted to measurement, but r²SCAN is G₀W₀'s usual start here because it came nearest to measured gaps in tests, which may have included this crystal."]}, "notes": ["G₀W₀ from r²SCAN, by the DFT code, on the structure that r²SCAN+rVV10 relaxed in the DFT code, with the screening's full dependence on frequency and without phonons. Each band edge is then moved as spin–orbit coupling moves it in r²SCAN."], "caution": "Some of these results are doubtful; see the notes after them.", "structure": {"cell": {"a": 5.999, "b": 9.57, "c": 5.849}, "sites": [["Si", "4a", 0, 0, 0.25], ["Se", "8j", 0.2146, 0.1244, 0]], "relaxed_in": "r²SCAN+rVV10", "starting_structure": "a measured one from the Crystallography Open Database"}, "values": {"band_gap_by_G₀W₀_plus_r²SCAN's_shift_by_spin–orbit_coupling_in_eV": 3.49, "least_direct_gap_by_G₀W₀_plus_r²SCAN's_shift_by_spin–orbit_coupling_in_eV": 3.73, "excess_of_the_least_direct_gap_over_the_band_gap_by_G₀W₀_plus_r²SCAN's_shift_by_spin–orbit_coupling_in_eV": 0.23}, "notes_on_the_results": {"notes": ["Band gap in G₀W₀, with spin–orbit coupling: 3.49 eV, indirect, from a point near k = (0.6, 0, 0) to the zone-boundary point k = (0, 1, 0). The least direct gap is 3.73 eV, at the zone-boundary point k = (0, 1, 0). Here k is in the reciprocal axes of the conventional cell. Without the coupling the band gap is 3.49 eV. The steps and the error that follow are of that gap.", "In r²SCAN without rVV10, G₀W₀'s two edge states lie 2.04 eV apart. With bare exact exchange in place of r²SCAN's exchange and correlation they would lie 8.5 eV apart, so screening takes back 5.0 eV. The quasiparticles' weights Z are 0.78 at the top and 0.80 at the bottom.", "Convergence: 36 k-points, with the screening and the empty bands cut off at 100 eV, give an unconverged 3.30 eV. Extrapolating the mesh, from 16 and 36 points, changes that by +0.03 eV. Extrapolating the basis, by runs with harder PAW files and cutoffs of up to 260 eV on a coarser mesh, and by a remainder that is fitted to higher cutoffs in small cells, changes it by +0.16 eV. An edge lies between the mesh's points, where the correction is interpolated. The numerical error is about ±0.06 eV, mostly from the basis."], "on_the_method": {"caveats": ["An edge lies between the mesh's points, where the correction is interpolated. The numerical error is about ±0.06 eV, mostly from the basis."], "uncertainty_of_the_calculation": {"band gap": "0.06 eV"}}}, "run_times": {"this_calculation": ["G₀W₀@r²SCAN quasiparticle energies with their ground state, 3 runs (6 atoms, 417 bands, 100 eV screening cutoff): from 9 s (4 k-points) to 22 s (36 k-points) on 4 vCPUs (Intel Xeon), summing to 42 s.", "G₀W₀@r²SCAN quasiparticle energies with their ground state, 3 runs (6 atoms, 4 k-points): from 46 s (446 bands, 105 eV screening cutoff) to 6.0 min (1,634 bands, 260 eV screening cutoff) on 4 vCPUs (Intel Xeon), summing to 8.8 min.", "r²SCAN+rVV10 single point with band energies, 2 runs (6 atoms, 72 k-points): 4 s (bands at 12 k-points) and 4 s (bands at 1 k-point) on 4 vCPUs (Intel Xeon).", "r²SCAN single point, 2 runs (6 atoms): 4 s (72 k-points) and 8 s (245 k-points) on 4 vCPUs (Intel Xeon 6975P-C).", "r²SCAN single point with band energies, 3 runs (6 atoms, 72 k-points): from 5 s (bands at 1 k-point) to 15 s (bands at 78 k-points) on 4 vCPUs, summing to 26 s.", "r²SCAN+SOC single point with band energies (6 atoms, 72 k-points, with a search for the band edges over many further k-points): 8 s on 16 vCPUs (Intel Xeon).", "Together these used 43 vCPU-minutes."]}}